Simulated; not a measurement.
{"formula": "Co3Ni3Ir", "space_group": "P6_3/m", "property": "Mössbauer parameters", "of": {"nucleus": "193Ir"}, "method": {"name": "r²SCAN", "program": "dft", "known_error": "These runs use the DFT code's usual PAW data, as the ground state did."}, "notes": ["The hyperfine field rests on the calculated magnetic order, leaves out its orbital and dipolar parts, which can be as large, and isn't given as a value. It has hardly been tested at this nucleus, and may be several times off.", "Spin–orbit coupling is left out, which can move the gradients at and beside Ir. In our tests it moved some heavy elements' by next to nothing, and Bi's in Bi₂Se₃ by over half.", "The gradients are those of the magnetic state, whose order, uneven filling of the orbitals or slight distortion can give a site a gradient or an asymmetry that the structure's symmetry forbids.", "The remaining notes are on the crystal's structure and ground state.", "r²SCAN puts the magnetic metals Cr, Fe and Co too low in energy beside many of their compounds, so one that has been made can seem unstable, most of all where that element is among its competing phases.", "The magnetic orders were compared without spin–orbit coupling, which is strong on Ir, and can change which is lowest.", "r²SCAN can give a metal moments that are too large, or that the real one lacks, and can choose the wrong order."], "values": {"sites": {"Ir": {"isomer_shift_mm_per_s": 1.03, "quadrupole_splitting_mm_per_s": -0.56, "Vzz_1e21_V_per_m2": -3.61, "asymmetry": 0, "Vzz_axis": "along c", "contact_hyperfine_field_T": null}}}, "structure": {"cell": {"a": 6.677, "c": 4.098}, "sites": [["Co", "6h", 0.4717, 0.0938, 0.25], ["Ni", "6h", 0.0424, 0.812, 0.25], ["Ir", "2c", "1/3", "2/3", 0.25]], "relaxed_in": "r²SCAN", "starting_structure": "a calculated one from the Alexandria database"}, "ground_state": {"method": "r²SCAN", "program": "dft", "energy_above_hull_meV_per_atom": 30, "magnetic_order": "ferromagnetic"}, "notes_on_the_results": {"notes": ["The parameters are for atoms at rest. Velocities are for the γ ray of 73 keV. The splitting has the sign of eQVzz, for the ground level's tabulated quadrupole moment Q of +751 mb (Stone, IAEA, INDC(NDS)-0833, 2021).", "At Ir the calculation gives a contact hyperfine field of −97.1 T, counted as positive along the crystal's net spin moment.", "By Löwdin's projections in the DFT code, Ir's d orbitals hold 8.14 electrons, and dxy + dx²−y² − (dxz + dyz)/2 − dz² is 0.00, with z along the axis of Vzz. These counts move charge from anions to cations, so they compare only between sites with like neighbours, and to about 0.03 electron. A positive imbalance makes Vzz more positive, but uneven p orbitals, which aren't counted, often outweigh it.", "The isomer shift is against Ir metal, from the density at the nucleus by a straight line that is fitted to the measured shifts of 7 sites. So few sites make the known error itself unsure, and five of them are complex ions, which we calculated in salts of our own choice."]}, "run_times": {"this_property": ["r²SCAN single point with electric field gradients (14 atoms, 1,600 k-points, spin-polarised): 3.8 min on 16 vCPUs (Intel Xeon).", "r²SCAN single point with electric field gradients on a coarser k-mesh as a check (14 atoms, 768 k-points, spin-polarised): 69 s on 16 vCPUs (Intel Xeon).", "r²SCAN single point (14 atoms, 768 k-points, spin-polarised): 1.8 min on 16 vCPUs (Intel Xeon).", "Together these used 1.8 vCPU-hours."]}}